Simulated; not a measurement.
{"formula": "La3WO6Cl3", "space_group": "P6_3/m", "property": "electronic permittivity and Born charges", "method": {"name": "HSE06 perturbation theory, with the ions held, on the structure from r²SCAN", "program": "dft", "known_error": "In our tests of HSE06 on 19 crystals without moments, the electronic permittivity was typically 2% from the measured one, and at worst 35% too low."}, "notes": ["The indices and the reflectance, at normal incidence, hold well below the gap and above the vibrations, and the polarisability is by Clausius and Mossotti's relation. A single permittivity is a mean over directions, and the single index and the reflectance follow from the mean electronic permittivity. The principal indices are listed lowest first, and the birefringence is their spread.", "Tensors have x along a and y in the plane of a and b, and a Born tensor is that of the atom at its site's listed position, with a row for each direction of the field.", "The structure's stability wasn't tested in HSE06.", "The values leave out spin–orbit coupling.", "The remaining notes are on the crystal's structure and ground state.", "In a wide-gap oxide of Ti, V, Nb, Ta, Mo or W, the gap in r²SCAN is typically 0 to 15% below the measured edge of absorption, by our tests."], "structure": {"cell": {"a": 9.446, "c": 5.447}, "sites": [["La", "6h", 0.4054, 0.0899, 0.25], ["W", "2c", "1/3", "2/3", 0.25], ["O", "12i", 0.1635, 0.5273, 0.0229], ["Cl", "6h", 0.0476, 0.8062, 0.25]], "relaxed_in": "r²SCAN", "starting_structure": "a measured one from the Crystallography Open Database"}, "values": {"electronic_permittivity": 4.25, "refractive_index": 2.06, "principal_refractive_indices": [2.034, 2.034, 2.12], "birefringence": 0.086, "reflectance_below_the_gap": 0.12, "electronic_polarisability_Å3_per_formula_unit": 26.1, "electronic_permittivity_tensor": [[4.14, 0, 0], [0, 4.14, 0], [0, 0, 4.49]], "born_charges_e": [{"site": "La", "mean": 4.31, "tensor": [[3.78, 0.07, 0], [0.26, 4.71, 0], [0, 0, 4.45]]}, {"site": "W", "mean": 6.23, "tensor": [[5.27, 0.17, 0], [-0.17, 5.27, 0], [0, 0, 8.15]]}, {"site": "O", "mean": -2.49, "tensor": [[-2.35, -0.51, -0.55], [-0.57, -2.29, -0.36], [-0.78, -0.4, -2.83]]}, {"site": "Cl", "mean": -1.41, "tensor": [[-1.51, -0.48, 0], [-0.44, -1.22, 0], [0, 0, -1.51]]}]}, "ground_state": {"method": "r²SCAN", "program": "dft", "energy_above_hull_meV_per_atom": 0, "magnetic_order": "none"}, "run_times": {"this_property": ["HSE06 single point (26 atoms, 12 k-points): 18 s on 16 vCPUs (AMD EPYC).", "HSE06 DFPT permittivity and Born charges with their ground state (26 atoms, 12 k-points, further k-points of its own for the field's response): 80 s on 32 vCPUs (AMD EPYC).", "Together these used 47 vCPU-minutes."]}}